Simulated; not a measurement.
{"formula": "LiSrScF6", "space_group": "P-31c", "property": "Bader charges", "method": {"name": "r²SCAN, with Bader's analysis of the density", "program": "our DFT code", "known_error": "In our tests on over 100 crystals, our DFT code's and VASP's mean charges of an element differed by 0.01 e in the median, and by about 0.3 e at most, in perchlorates, where our DFT code's match a calculation with all the electrons."}, "notes": ["A Bader charge is not an oxidation state: in a salt it's usually smaller, and in an alloy it also counts how the atoms share the space.", "Our own script averages the atoms' charges, and gives any maximum of the density on a bond between two like atoms of a non-metal or metalloid to those atoms.", "The remaining notes are on the crystal's structure and ground state.", "The gap of a halide in r²SCAN is typically 25 to 35% too narrow, by our tests."], "values": {"mean_charges_e": {"Li": 0.92, "Sr": 1.76, "Sc": 2.24, "F": -0.82}, "mean_basin_volumes_Å3": {"Li": 2.9, "Sr": 17.6, "Sc": 8.1, "F": 16.3}}, "structure": {"cell": {"a": 5.274, "c": 10.509}, "sites": [["Li", "2c", "1/3", "2/3", 0.25], ["Sr", "2b", 0, 0, 0], ["Sc", "2d", "2/3", "1/3", 0.25], ["F", "12i", 0.0024, 0.3653, 0.6432]], "relaxed_in": "r²SCAN", "starting_structure": "a calculated one from the Alexandria database"}, "ground_state": {"method": "r²SCAN", "program": "our DFT code", "energy_above_hull_meV_per_atom": 28, "magnetic_order": "none"}, "run_times": {"this_property": ["Our DFT code, r²SCAN single point with Bader charges (18 atoms, 196 k-points): 22 s on 4 vCPUs (Intel Xeon)."]}}